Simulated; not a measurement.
{"property": "formation energy and charge levels of a defect in a 2D semiconductor or insulator", "host": "monolayer MoS₂ (2H) under 2% biaxial tension", "formula": "MoS2", "defect": "an adatom of C", "symbol": "C_ad", "series": ["Adatoms on monolayer MoS₂ under 2% biaxial tension, with what is put in changing", "C_ad in monolayer MoS₂, with the biaxial strain changing"], "method": "Plane-wave PAW DFT in our DFT code, on a free-standing monolayer that repeats only in its plane, with no symmetry and no vibrations. r²SCAN+rVV10 made 116 rough relaxations in a cell of 48 sites at one k-point, from different sites, remade bonds, random moves and net spins, and from the lowest neutral shapes among 120 relaxations in a learned potential. The search had no starts from the learned potential PET-MAD. In 3,051 other cases its starts gave a neutral form over 0.1 eV (4% of a typical gap) below the other first starts' in 1.0%, and such a form of another defect in 2.4%. That test covered only neutral states. r²SCAN+rVV10 relaxed the lowest few at each charge in the main cell of 108 sites at Γ, and HSE06, which has no dispersion here, relaxed the lowest few of those, and each charge's shape at the next. r²SCAN+rVV10 also tried HSE06's lowest. rev-vdW-DF2 relaxed only r²SCAN+rVV10's lowest, or failing that HSE06's. Each of these three functionals has its own lattice, which is strained and held. Forces were brought under 0.025 eV/Å. The charges from −2 to +2 were tried. The screened hybrid is a single point on HSE06's structure. It is r²SCAN with a share of exact exchange that follows the sheet's calculated screening, from 6% at short range to 100% at long range. Spin–orbit coupling is only in the values that name it, which are single points with any moment along the normal. Each listed charge's lowest state in the main cell was tested by our DFT code's search for lower electronic states. A charged cell is corrected to a lone defect by our own form of the dielectric-slab correction (after Komsa and others, Phys. Rev. X 4, 031044), with r²SCAN+rVV10's static polarisabilities and the far atoms' potentials.", "lab_check_and_known_error": "This kind missed its lab check for levels, sites and ionisation energies, and passed it for the type of doping. The levels were measured by tunnelling in Mo and W dichalcogenides on substrates, while these sheets are free, and are themselves uncertain by 0.1 to 0.35 eV. With spin–orbit shifts added, HSE06's one-electron levels missed 21 measured depths by 0.30 eV on average (14% of the gap, against a mark of 10%), mostly by being shallower, and ordered 87% of clearly different pairs rightly. Its charge transition levels missed 12 by 0.29 eV (15%), the screened hybrid's by 0.27 (14%), and both ordered only 55% rightly. HSE06 had the measured type of doping in 24 of 26 cases, and the site, shape or spin in 10 of 14, some of them measured on thicker crystals, and two hosts' ionisation energies missed by 3% on average. Before doubtful measurements were set aside those were 25 of 29, 10 of 15 and, for three hosts, 6%. No formation energy was checked against a measurement. In r²SCAN+rVV10, and mostly in Mo and W dichalcogenides, a cell about twice as large moved formation energies and levels by 0.02 eV on average (under 1% of the mean energy or gap), though a shallow carrier's can move by 0.2. In that functional VASP repeated 49 formation energies to 0.02 eV on average (0.7% of their mean size), and 99 levels to under 0.01 eV (0.3% of the gap). In 59 cases from across this kind, a search with three times the starts found an HSE06 state that was over 0.1 eV lower (4% of a typical gap) at 10 of 195 charges, by up to 0.85 eV, though at none in a Mo or W dichalcogenide.", "definitions": "A defect counts as named while its guests stay near their sites and no other atom leaves its own by most of a bond. Other defects of the same atoms, such as swaps, weren't searched in full. Charge transition levels are thermodynamic, between the lowest shapes and spins found at each charge, and include the weakly screened energy of charging a sheet in vacuum. Of the band gaps, only the screened hybrid's and G₀W₀'s have that energy too, so a level just beyond another method's edge (a negative depth) can be inside a free sheet's gap. The screened hybrid's depths can be a few tenths of an eV too large, as its gap is mostly wider than G₀W₀'s and lacks spin–orbit coupling. A substrate or a dielectric would narrow the gap, and make donors and acceptors shallower. A carrier spreads over the cell if its mean weight on the outer half of the atoms is over 60% of that on all. A charge that is only such a carrier isn't counted, and a method that doesn't hold a charge has no value for its levels. A defect that is positive at mid-gap acts as a donor, and one that is negative as an acceptor, while a neutral one may still be a deep trap. There two charges are given where a level lies within 0.1 eV, and a neutral defect's spread carrier counts as given up. The screening length is 2π times the in-plane polarisability. One-electron levels are Kohn–Sham eigenvalues above that method's valence band, aligned by the far atoms with no charge correction. They're among the ten bands on either side of the last filled one, less those that spread over the cell. Without spin or spin–orbit coupling each holds two electrons. HSE06's solid reservoirs have r²SCAN+rVV10's cells, which are scaled to its own minimum unless they hold layers, chains or molecules. In a limit that is rich in one of the host's elements, the monolayer sets the other's, and no further compound is considered. A method in which the monolayer is unstable against its elements has no such limits. Heights count from the bent sheet, and nearest atoms are in Å from the defect's middle, with z along the normal. Moments are Hirshfeld's. A small v is a vacancy.", "notes": ["In HSE06 and r²SCAN+rVV10 neutral C_ad is metastable, since the same atoms are lower as another defect, which is described at the end. No barrier between them was calculated, and no other neutral value is of that form.", "C_ad(0) is counted, in r²SCAN+rVV10 and the runs that start from it, with a net spin of 0 μB.", "C_ad(0) has another spin within 0.05 eV in HSE06, so its spin is undecided.", "C_ad(-1) is counted, in r²SCAN+rVV10 and the runs that start from it, with a net spin of 3 μB and another shape. There: One C lies 0.13 Å beyond the sheet's outer plane of atoms, with 1 S at 1.62 Å and 1 Mo at 2.00 Å. Of the host's atoms, these have drawn apart: Mo–S from 2.42 to 3.36 Å.", "In HSE06 the level to the charge +2 lies well inside the valence band, and isn't listed.", "At the charge -1 the atoms ended as another defect than HSE06's, or didn't settle, in rev-vdW-DF2, so those values are left out.", "At the charge -2, HSE06 didn't hold a further electron at the defect."], "host_values": {"lattice_constants_Å": {"HSE06": [3.213], "r²SCAN+rVV10": [3.236], "rev-vdW-DF2": [3.233]}, "bonds_in_HSE06_Å": {"Mo–S": [2.4]}, "band_gap_eV": {"HSE06": 1.75, "screened hybrid": 2.24, "r²SCAN+rVV10": 1.29, "rev-vdW-DF2": 1.31, "r²SCAN+rVV10 with spin–orbit coupling": 1.29}, "valence_band_from_the_vacuum_eV": {"HSE06": -6.28, "screened hybrid": -6.51, "r²SCAN+rVV10": -6.02, "rev-vdW-DF2": -6.06, "r²SCAN+rVV10 with spin–orbit coupling": -6.01}, "static_screening_length_in_r²SCAN+rVV10_Å": 43.9, "formation_energy_eV_per_formula_unit": {"HSE06": -2.88, "r²SCAN+rVV10": -2.74, "rev-vdW-DF2": -2.64}}, "formation_energy_when_neutral_eV": {"caution": "Some of these results are doubtful; see the notes after them.", "from graphite": {"HSE06": 5.6, "r²SCAN+rVV10": 5.4, "rev-vdW-DF2": 5.17}, "notes_on_the_results": {"caution": ["At the charge 0, r²SCAN+rVV10 has another shape or spin than HSE06, and rev-vdW-DF2 starts from that. At the charge 0 the same atoms were 2.2 eV lower as another defect, in HSE06, which isn't counted."]}}, "energy_released_as_the_free_neutral_atom_joins_the_sheet_eV": {"HSE06": 2.08, "r²SCAN+rVV10": 2.31, "rev-vdW-DF2": 2.65}, "charge_with_the_Fermi_level_at_mid_gap": {"HSE06": "+1 or 0", "screened hybrid": "+1 or 0", "r²SCAN+rVV10": "+1 or 0"}, "charges_stable_within_the_gap": {"HSE06": [1, 0], "screened hybrid": [1, 0]}, "charge_transition_levels": [{"transition": "(+1/0)", "caution": "Some of these results are doubtful; see the notes after them.", "from_the_vacuum_eV": {"HSE06": -5.34, "screened hybrid": -5.35, "r²SCAN+rVV10": -5.34, "rev-vdW-DF2": -5.51, "r²SCAN+rVV10 with spin–orbit coupling": -5.34}, "above_the_valence_band_eV": {"HSE06": 0.94, "screened hybrid": 1.16, "r²SCAN+rVV10": 0.67, "rev-vdW-DF2": 0.55, "r²SCAN+rVV10 with spin–orbit coupling": 0.67}, "below_the_conduction_band_eV": {"HSE06": 0.81, "screened hybrid": 1.08, "r²SCAN+rVV10": 0.62, "rev-vdW-DF2": 0.76, "r²SCAN+rVV10 with spin–orbit coupling": 0.62}, "notes_on_the_results": {"caution": ["At the charge 0, r²SCAN+rVV10 has another shape or spin than HSE06, and rev-vdW-DF2 starts from that. At the charge +1 the same atoms were 1.2 eV lower as another defect, in HSE06, which isn't counted. At the charge 0 the same atoms were 2.2 eV lower as another defect, in HSE06, which isn't counted."]}}, {"transition": "(0/-1)", "caution": "Some of these results are doubtful; see the notes after them.", "from_the_vacuum_eV": {"HSE06": -4.26, "screened hybrid": -4.24, "r²SCAN+rVV10": -4.18, "r²SCAN+rVV10 with spin–orbit coupling": -4.18}, "above_the_valence_band_eV": {"HSE06": 2.02, "screened hybrid": 2.26, "r²SCAN+rVV10": 1.83, "r²SCAN+rVV10 with spin–orbit coupling": 1.83}, "below_the_conduction_band_eV": {"HSE06": -0.26, "screened hybrid": -0.03, "r²SCAN+rVV10": -0.54, "r²SCAN+rVV10 with spin–orbit coupling": -0.54}, "notes_on_the_results": {"caution": ["The defect overlaps its images, so this value depends on the cell's size. In r²SCAN+rVV10 it moves by +0.15 eV from Γ to the zone's boundary. At the charge 0, r²SCAN+rVV10 has another shape or spin than HSE06, and rev-vdW-DF2 starts from that. At the charge -1, r²SCAN+rVV10 has another shape or spin than HSE06, and rev-vdW-DF2 starts from that. At the charge -1 the carrier is lower when spread over the cell in r²SCAN+rVV10, where a higher state that holds it is counted. At the charge 0 the same atoms were 2.2 eV lower as another defect, in HSE06, which isn't counted. At the charge -1 the same atoms were 2.8 eV lower as another defect, in r²SCAN+rVV10's rough search, which isn't counted."]}}], "agreement_of_the_methods": "HSE06, r²SCAN+rVV10 and rev-vdW-DF2 agree on the sign of the formation energy from the elements, and span 0.43 eV, or 8% of the largest. HSE06, screened hybrid and r²SCAN+rVV10 agree on its charge at mid-gap, though a level lies close to there. From the vacuum, the 4 functionals' (+1/0) levels span 0.17 eV, or 10% of HSE06's gap. From the vacuum, the 3 functionals' (0/-1) levels span 0.08 eV, or 5% of HSE06's gap.", "states": [{"charge": 1, "method": "HSE06", "net_spin_μB": 1, "structure": "One C lies 1.43 Å from the sheet's middle plane, with 1 S at 1.61 Å and 2 Mo at 1.97 and 2.43 Å. Of the host's atoms, these have drawn apart: Mo–S from 2.40 to 3.36 Å.", "largest_moments_μB": ["C 0.50", "Mo 0.12", "S 0.09", "S 0.07", "Mo 0.06"], "Bader_charges_e": ["C -0.91"], "one_electron_levels_in_the_gap_eV": {"HSE06": ["0.11: up, filled, 41% on Mo, 32% on S, 26% on C", "1.57: up, empty, 63% on Mo, 29% on S, 7% on C"], "r²SCAN+rVV10 with spin–orbit coupling": ["0.14: filled", "1.06: empty", "1.12: empty", "1.24 (×2): empty"]}, "charge_correction_eV": 0.75, "nearest_atoms": ["C 0.00 0.00 1.52", "S -1.49 -0.21 2.09", "Mo 0.91 0.95 0.05", "Mo -0.87 -1.86 0.23", "S 2.56 0.00 1.57", "S 0.84 2.81 1.56", "S 0.82 -2.82 1.65", "S -0.88 0.01 -1.29", "Mo -2.56 0.92 0.17", "Mo 2.42 -1.87 0.07"], "next_states_found": [{"higher_by_eV": {"HSE06": 0.19}, "net_spin_μB": 1, "structure": "One C lies 0.03 Å beyond the sheet's outer plane of atoms, in line with a site of Mo along the normal, with 3 S at 1.79 (×2) and 1.83 Å and 1 Mo at 2.01 Å. Of the host's atoms, these have drawn apart: Mo–S from 2.40 to 2.88 Å (×2)."}]}, {"charge": 0, "method": "HSE06", "net_spin_μB": 2, "structure": "One C lies 1.26 Å from the sheet's middle plane, with 1 S at 1.64 Å and 2 Mo at 1.99 and 2.22 Å. Of the host's atoms, these have drawn apart: Mo–S from 2.40 to 3.40 Å.", "largest_moments_μB": ["C 0.57", "Mo 0.44", "Mo 0.14", "S 0.12", "Mo 0.12", "Mo 0.10", "Mo 0.08"], "Bader_charges_e": ["C -0.81"], "one_electron_levels_in_the_gap_eV": {"HSE06": ["0.46: up, filled, 36% on Mo, 33% on C, 31% on S", "0.82: up, filled, 57% on Mo, 33% on S, 9% on C"], "r²SCAN+rVV10 with spin–orbit coupling": ["0.64 (×2): filled"]}, "nearest_atoms": ["C 0.00 0.00 1.34", "S -1.46 -0.05 2.07", "Mo 0.96 1.11 -0.01", "Mo -0.96 -1.72 0.31", "S 2.55 0.18 1.55", "S -0.90 0.13 -1.28", "S 0.82 -2.65 1.66", "Mo -2.57 1.06 0.17", "S 0.84 2.93 1.54", "Mo 2.47 -1.71 0.07"], "next_states_found": [{"higher_by_eV": {"HSE06": 0.03}, "net_spin_μB": 0, "structure": "One C lies 0.16 Å beyond the sheet's outer plane of atoms, with 1 S at 1.63 Å and 2 Mo at 2.10 and 2.55 Å. Of the host's atoms, these have drawn apart: Mo–S from 2.40 to 3.20 Å."}]}, {"charge": -1, "method": "HSE06", "net_spin_μB": 1, "structure": "One C lies 0.09 Å beyond the sheet's outer plane of atoms, with 1 S at 1.63 Å and 2 Mo at 2.11 and 2.57 Å. Of the host's atoms, these have drawn apart: Mo–S from 2.40 to 3.24 Å.", "largest_moments_μB": ["Mo 0.51", "Mo 0.28", "Mo 0.06"], "Bader_charges_e": ["C -0.72"], "one_electron_levels_in_the_gap_eV": {"HSE06": ["0.80: up, filled, 39% on C, 33% on Mo, 28% on S", "1.25: up, filled, 72% on Mo, 24% on S", "0.06: down, filled, 59% on Mo, 40% on S", "0.81: down, filled, 40% on C, 32% on Mo, 28% on S"], "r²SCAN+rVV10 with spin–orbit coupling": ["0.08: filled", "0.42: filled", "0.93: filled", "1.14: filled"]}, "charge_correction_eV": 0.72, "nearest_atoms": ["C 0.00 0.00 1.70", "S -1.60 0.01 1.98", "Mo 0.79 1.09 0.09", "S 2.43 0.20 1.56", "Mo -1.16 -1.73 0.20", "S 0.62 -2.58 1.61", "S 0.66 2.95 1.59", "S -1.02 0.17 -1.26", "Mo 2.31 -1.66 0.06", "Mo -2.76 1.09 0.10"], "next_states_found": [{"higher_by_eV": {"HSE06": 0.29}, "net_spin_μB": 1, "structure": "One C lies 0.47 Å beyond the sheet's outer plane of atoms, with 1 S at 1.62 Å and 1 Mo at 2.21 Å. Of the host's atoms, these have drawn apart: Mo–S from 2.40 to 3.22 Å."}]}], "lowest_neutral_shapes_of_the_search": [{"method": "r²SCAN+rVV10, roughly, in the small cell", "above_the_lowest_eV": 0.0, "net_spin_μB": 0, "structure": "One C lies 0.15 Å beyond the sheet's outer plane of atoms, with 1 S at 1.63 Å and 2 Mo at 2.10 and 2.56 Å. Of the host's atoms, these have drawn apart: Mo–S from 2.42 to 3.22 Å."}, {"method": "r²SCAN+rVV10, roughly, in the small cell", "above_the_lowest_eV": 0.51, "net_spin_μB": 0, "structure": "One C lies 0.83 Å beyond the sheet's outer plane of atoms, bridging two atoms, with 2 S at 1.74 Å and 1 Mo at 2.37 Å."}, {"method": "r²SCAN+rVV10, roughly, in the small cell", "above_the_lowest_eV": 0.51, "net_spin_μB": 0, "structure": "One C lies 1.47 Å from the sheet's middle plane, in line with a site of Mo along the normal, with 3 S at 1.79 (×2) and 1.90 Å and 1 Mo at 2.03 Å. Of the host's atoms, these have drawn apart: Mo–S from 2.42 to 3.01 Å and Mo–S from 2.42 to 3.02 Å."}, {"method": "r²SCAN+rVV10, roughly, in the small cell", "above_the_lowest_eV": 0.87, "net_spin_μB": 0, "structure": "One C lies 1.15 Å beyond the sheet's outer plane of atoms, with 1 S at 1.63 Å and 1 Mo at 2.73 Å."}], "the_same_neutral_atoms_as_another_defect": {"lower_by_eV": {"HSE06": 2.17, "r²SCAN+rVV10": 2.07}, "method": "HSE06", "net_spin_μB": 0, "structure": "One S lies 0.98 Å outwards and 0.67 Å sideways from a site of S, with 1 C at 1.65 Å and 1 Mo at 2.62 Å. From it, that site's other neighbours are 2 Mo at 3.43 Å. One C lies 0.41 Å inwards and 0.21 Å sideways from a site of S, with 1 S at 1.65 Å and 3 Mo at 2.11 (×2) and 2.23 Å."}, "run_times": ["r²SCAN+rVV10 single point in our DFT code (48 atoms): 21 s on 4 vCPUs (Intel Xeon).", "r²SCAN+rVV10 rough relaxations of the search, up to eight in turn, in our DFT code, 24 runs (49 atoms): 70 to 1,225 s each on 4 vCPUs (AMD EPYC 9755).", "relaxations with a learned potential, and not DFT (49 atoms): 10 s on one shared H100.", "r²SCAN+rVV10 single point in our DFT code, 6 runs (108 to 109 atoms): 36 to 196 s each on 16 vCPUs (AMD EPYC 9755, Intel Xeon).", "r²SCAN+rVV10 relaxation in our DFT code, 16 runs (109 atoms): 79 to 917 s each on 16 vCPUs (AMD EPYC 9755, Intel Xeon 6975P-C, Intel Xeon Platinum 8259CL).", "HSE06 single point in our DFT code (108 atoms): 9 s on one H200.", "HSE06 relaxation in our DFT code, 17 runs (109 atoms): 12 to 30 s each on one H100.", "r²SCAN+rVV10 search for a lower electronic state in our DFT code, 6 runs (109 atoms): 300 to 644 s each on 16 vCPUs (AMD EPYC 9755, Intel Xeon 6975P-C).", "HSE06 search for a lower electronic state in our DFT code, 6 runs (109 atoms): 28 to 50 s each on one H100.", "screened hybrid single point in our DFT code (108 atoms): 485 s on 16 vCPUs (AMD EPYC).", "screened hybrid single point with a search for a lower electronic state in our DFT code, 4 runs (109 atoms): 34 to 90 s each on one H100.", "rev-vdW-DF2 single point in our DFT code (108 atoms): 69 s on 16 vCPUs (Intel Xeon).", "rev-vdW-DF2 relaxation with a search for a lower electronic state in our DFT code, 4 runs (109 atoms): 82 to 474 s each on 16 vCPUs (AMD EPYC 9755).", "r²SCAN+rVV10 spin–orbit single point in our DFT code (108 atoms): 188 s on 32 vCPUs (Intel Xeon).", "r²SCAN+rVV10 spin–orbit single point with a search for a lower electronic state in our DFT code, 4 runs (109 atoms): 16 to 41 s each on one H100."]}